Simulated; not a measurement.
{"formula": "NH4FeCl3", "space_group": "P1", "property": "refractive index and optical absorption", "method": {"name": "r²SCAN+U+rVV10 by independent particles, moved to HSE06's gap, without excitons, local fields, phonons or spin–orbit coupling", "program": "dft", "known_error": "We have no test on magnets, and in our tests on 54 other crystals with direct gaps over 1.2 eV, it missed the refractive index measured below the gap by 3% on average."}, "notes": ["In a magnet one shift for all transitions is crude, and those within an ion's own shell, which colour many such crystals, are missing. Local fields would lower the index and the absorption most for light polarised perpendicular to its chains.", "The onsets share the error of HSE06's gap. In our tests on 44 magnetic insulators of 3d metals, HSE06 missed the measured gap, mostly an edge of absorption, by 0.7 eV on average, and was usually too wide.", "The remaining notes are on the crystal's structure and ground state.", "In our tests on five chlorides and bromides, the gap in r²SCAN with a U was up to 1.5 eV too narrow.", "r²SCAN+U+rVV10 can choose the wrong magnetic order, or give one to a crystal that really has none.", "With a U, an order of the d orbitals can distort a crystal far more than it really does."], "values": {"refractive_index_at_long_wavelengths": 1.76, "electronic_permittivity": 3.09, "refractive_index_at_589_nm": 1.79, "refractive_index_at_589_nm_by_polarisation": {"at 59° from b": 1.77, "at 38° from b": 1.79, "at 26° from a": 1.81}, "birefringence_at_long_wavelengths": 0.035, "birefringence_at_589_nm": 0.042, "abbe_number": 35, "onset_of_direct_absorption_at_1_per_μm_eV": 3.87, "onset_above_band_gap_eV": 0.38, "onset_of_direct_absorption_at_10_per_μm_eV": 5.45, "direct_absorption_at_589_nm_per_μm": 0, "efficiency_of_an_ideal_solar_cell_0.5_μm_thick_by_direct_absorption_percent": 0.2}, "structure": {"cell": {"a": 6.003, "b": 6.937, "c": 6.94, "alpha": 60.82, "beta": 87.74, "gamma": 87.46}, "sites": [["N", "1a", 0, 0, 0], ["N", "1a", 0.4901, 0.3248, 0.3237], ["H", "1a", 0.1703, 0.9979, 0.982], ["H", "1a", 0.3677, 0.2325, 0.4324], ["H", "1a", 0.4678, 0.3361, 0.1717], ["H", "1a", 0.4871, 0.4799, 0.3094], ["H", "1a", 0.6417, 0.2474, 0.3822], ["H", "1a", 0.9367, 0.1361, 0.8641], ["H", "1a", 0.9425, 0.8576, 0.0105], ["H", "1a", 0.9587, 0.0079, 0.1417], ["Fe", "1a", 0.2196, 0.6602, 0.6626], ["Fe", "1a", 0.7195, 0.6625, 0.6608], ["Cl", "1a", 0.4412, 0.848, 0.7998], ["Cl", "1a", 0.4802, 0.332, 0.8479], ["Cl", "1a", 0.4883, 0.7978, 0.3353], ["Cl", "1a", 0.9487, 0.5296, 0.9854], ["Cl", "1a", 0.9578, 0.9948, 0.4738], ["Cl", "1a", 0.9966, 0.4769, 0.5206]], "relaxed_in": "r²SCAN+U+rVV10 (U = 2.5 eV on Fe)", "starting_structure": "a calculated one from the Open Quantum Materials Database"}, "ground_state": {"method": "r²SCAN+U+rVV10", "program": "dft", "energy_above_hull_meV_per_atom": 0, "magnetic_order": "antiferromagnetic"}, "notes_on_the_results": {"notes": ["Every transition is moved up by 0.65 eV, which makes the least direct gap 3.50 eV, as in HSE06. That is also its band gap, to within 0.02 eV.", "The transition across r²SCAN+U+rVV10's least direct gap is forbidden or nearly so: its Kane energy 2|p|²/m is under 0.01 eV. No transition at that point up to 3.0 eV higher has a mean Kane energy of 1 eV.", "Direct absorption that is under 1 per μm, but can still matter in a thick piece, begins at the least direct gap of 3.50 eV.", "Some polarisation reaches 1 per μm at 3.83 eV, and each has done so by 4.60 eV. But they don't all reach it at once until 4.78 eV.", "Up to 10 eV, the mean ε₂, smoothed by 0.1 eV, has a peak of 1.4 at 5.9 eV.", "The remaining notes are on the crystal's structure and ground state.", "The crystal's relaxation began in space group P6_3 with 18 atoms in the primitive cell, and didn't keep that symmetry."]}, "run_times": {"this_property": ["HSE06 single point with band energies (36 atoms, 18 k-points, bands at 7 k-points, spin-polarised): 1.7 min on 32 vCPUs (Intel Xeon).", "r²SCAN+U+rVV10 single point with independent-particle optics (36 atoms, 90 k-points, 45-point k-mesh for the optics, 220 bands, k·p interpolation between the k-points, spin-polarised): 3.0 min on 16 vCPUs (Intel Xeon).", "r²SCAN+U+rVV10 single point with independent-particle optics (36 atoms, 90 k-points, 1 k-point for the optics, 77 empty bands, spin-polarised): 5.2 min on 16 vCPUs (Intel Xeon).", "Together these used 3.1 vCPU-hours."]}}